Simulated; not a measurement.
{"formula": "InTaVO6", "space_group": "C2/c", "property": "band gap", "method": {"name": "HSE06, without phonons or spin–orbit coupling, but for the values that name the coupling", "program": "dft", "known_error": "In our tests on seven magnetic oxides of Ti or V, HSE06's gap was 0.9 to 2.2 eV wider than the measured one."}, "notes": ["Excitations within a partly filled d shell can absorb light far below this gap.", "That is with the moments along c, and is only an estimate, since a magnet's band edges may be other states in the two methods.", "Coordinates of k are in the reciprocal axes of the conventional cell.", "The remaining notes are on the crystal's structure and ground state.", "r²SCAN+U can choose the wrong magnetic order, or give one to a crystal that really has none.", "A U can give moments to a compound with one d electron that really has none, as it does the metal SrVO₃, and VO₂, whose ions really pair.", "With a U, an order of the d orbitals can distort a crystal far more than it really does."], "structure": {"cell": {"a": 5.05, "b": 8.907, "c": 9.199, "beta": 90.53}, "sites": [["In", "4a", 0, 0, 0], ["Ta", "4e", 0, 0.3387, 0.25], ["V", "4e", 0, 0.6657, 0.25], ["O", "8f", 0.1472, 0.4976, 0.6336], ["O", "8f", 0.1728, 0.1757, 0.6338], ["O", "8f", 0.1885, 0.1759, 0.1384]], "relaxed_in": "r²SCAN+U (U = 1 eV on V)", "starting_structure": "a calculated one from the Alexandria database"}, "values": {"band_gap_eV": 2.61, "gap_type": "direct", "valence_top_at": "zone-boundary point k = (0.5, 0.5, −0.5)", "conduction_bottom_at": "zone-boundary point k = (0.5, 0.5, −0.5)", "least_direct_gap_eV": 2.61, "band_gap_with_spin_orbit_eV": 2.61, "sizes_of_the_largest_moments_within_atomic_spheres_μB": {"V": 0.78}}, "ground_state": {"method": "r²SCAN+U", "program": "dft", "energy_above_hull_meV_per_atom": 55, "band_gap_eV": 1.06, "band_gap_with_spin_orbit_eV": 1.06, "magnetic_order": "ferromagnetic"}, "notes_on_the_results": {"notes": ["Both edges belong to the majority spin.", "Spin–orbit coupling doesn't change the gap in r²SCAN+U on this structure, and so is taken not to change HSE06's.", "The remaining notes are on the crystal's structure and ground state.", "The crystal's relaxation began in space group P-31c with 18 atoms in the primitive cell, and didn't keep that symmetry."]}, "run_times": {"this_property": ["HSE06 single point with band energies (18 atoms, 32 k-points, bands at 1 k-point, spin-polarised): 31 s on 16 vCPUs (AMD EPYC)."]}}